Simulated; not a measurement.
{"formula": "Cs2Mg3SiAs4", "space_group": "C222", "property": "relaxed structure and formation energy", "method": {"name": "r²SCAN+rVV10", "program": "dft"}, "notes": ["A learned potential took the relaxation's first steps, and DFT finished it. No distortion of lower symmetry was looked for, except any that an order of spins or orbitals brings, so the crystal may be unstable against one.", "The hull is built from a list of measured and predicted phases of these elements, in the same method. Most of those were relaxed by a learned potential and then loosely by DFT, which in a few left the potential's cell as it was.", "A label such as Mg1 counts that element's sites, in the structure's order.", "Our list of phases has no other structure of this formula, so none was compared.", "The gap in r²SCAN+rVV10 is typically 20 to 30% too narrow, by our tests."], "structure": {"cell": {"a": 6.118, "b": 14.955, "c": 6.108}, "sites": [["Cs", "4k", 0.25, 0.25, 0.2446], ["Mg", "2a", 0, 0, 0], ["Mg", "2b", 0, 0.5, 0], ["Mg", "2c", 0.5, 0, 0.5], ["Si", "2d", 0, 0, 0.5], ["As", "8l", 0.2269, 0.0967, 0.7265]], "relaxed_in": "r²SCAN+rVV10", "before_relaxation": {"source": "a calculated one, made by putting other elements into a structure from the Materials Project or the Crystallography Open Database and relaxing it with the learned potential PET-OMat", "space_group": "C222", "cell": {"a": 6.186, "b": 15.36, "c": 6.18}, "sites": [["Cs", "4k", 0.25, 0.25, 0.2507], ["Mg", "2a", 0, 0, 0], ["Mg", "2b", 0, 0.5, 0], ["Mg", "2c", 0.5, 0, 0.5], ["Si", "2d", 0, 0, 0.5], ["As", "8l", 0.2265, 0.0958, 0.7262]]}}, "values": {"formation_energy_eV_per_atom": -0.73, "energy_above_hull_meV_per_atom": 0, "cohesive_energy_eV_per_atom": 3.14, "band_gap_eV": 1.49, "gap_is_direct": false, "least_direct_gap_eV": 1.67, "density_g_per_cm3": 3.96, "volume_Å3_per_atom": 27.94, "magnetic_order": "none", "dimensions_of_bonding": 3, "is_polar": false, "nearest_neighbours_Å": {"Si–As": 2.44, "Mg–As": 2.61, "Cs–As": 3.71}, "neighbours": {"Cs": "8 As at 3.71 to 3.94 Å [CsAs₈ cube]", "Mg1": "4 As at 2.61 Å, 2 Si at 3.05 Å and 2 Mg at 3.06 Å [MgAs₄ tetrahedron, angles 100 to 116°]", "Mg2": "4 As at 2.77 Å [MgAs₄ tetrahedron, angles 106 to 117°]", "Mg3": "4 As at 2.61 Å, 2 Mg at 3.05 Å and 2 Si at 3.06 Å [MgAs₄ tetrahedron, angles 100 to 116°]", "Si": "4 As at 2.44 Å and 4 Mg (2 at 3.05 and 2 at 3.06 Å) [SiAs₄ tetrahedron]", "As": "1 Si at 2.44 Å, 3 Mg (2 at 2.61 and 1 at 2.77 Å) and 4 Cs at 3.71 to 3.94 Å"}, "lowest_mixture_of_other_formulas": [{"formula": "CsMg4As3", "space_group": "P4/mmm", "share_of_atoms": 0.6, "formation_energy_eV_per_atom": -0.825, "structure_is_by_analogy": true}, {"formula": "Cs2SiAs2", "space_group": "Ibam", "share_of_atoms": 0.24, "formation_energy_eV_per_atom": -0.625, "structure_is_from": "the Materials Project"}, {"formula": "CsSi3As3", "space_group": "Pbam", "share_of_atoms": 0.121, "formation_energy_eV_per_atom": -0.342, "structure_is_by_analogy": true}, {"formula": "Cs3As7", "space_group": "Pbca", "share_of_atoms": 0.038, "formation_energy_eV_per_atom": -0.496, "structure_is_from": "the Materials Project"}], "energy_above_that_mixture_meV_per_atom": -24}, "notes_on_the_results": {"notes": ["Through their 4 As, Mg1 and Mg3 each share edges with 2 Mg and 2 Si, and corners with 4 Mg (Mg–As–Mg 112°). Through its 4 As, Mg2 shares edges with 4 Mg, and corners with 4 Si. Through its 4 As, Si shares edges with 4 Mg, and corners with 4 Mg. That count leaves out Cs.", "The formation energy is relative to bcc Cs, hcp Mg, diamond Si and grey As.", "The relaxed crystal is itself among the listed phases, one from our own calculations.", "No moments survive from a start with parallel spins.", "The band gap is indirect, from the zone-boundary point k = (0, 0, 0.5) to Γ. The least direct gap lies at Γ. Here k is in the reciprocal axes of the conventional cell."], "on_the_method": {"known_error": "On compounds with a large volume per atom in our tests, it missed measured formation enthalpies by 0.06 eV per atom and volumes by 1.7% on average. Its competing phases and elements may have used any of our builds. Put on one zero, their energies agreed within 0.13 meV per atom in nine of ten, but about one magnetic run in fifty ended in another state."}}, "run_times": {"relaxation_and_ground_state": ["r²SCAN+rVV10 single point, 2 runs (10 atoms): 21 s (36 k-points, spin-polarised) and 24 s (144 k-points) on 4 vCPUs (Intel Xeon).", "r²SCAN+rVV10 relaxation (10 atoms, 36 k-points, 5 steps): 19 s on 4 vCPUs (Intel Xeon).", "r²SCAN+rVV10 single point with band energies (10 atoms, 36 k-points, bands at 64 k-points): 14 s on 16 vCPUs (Intel Xeon).", "r²SCAN+rVV10 single point with band energies (10 atoms, 36 k-points, bands at 37 k-points): 24 s on 4 vCPUs (Intel Xeon).", "Together these used 9.6 vCPU-minutes."]}}